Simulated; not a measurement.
{"defect": "interstitial O", "stack": "monoclinic HfO₂(010) between TiN(001) electrodes with 7.5 more O per nm²", "series": ["Interstitial O, in a stack of monoclinic HfO₂(010) between TiN(001) electrodes with 7.5 more O per nm², by its depth", "Interstitial O at the interface, for monoclinic HfO₂ between electrodes, by the electrode", "Interstitials at interface 1, in a stack of monoclinic HfO₂(010) between TiN(001) electrodes with 7.5 more O per nm², by the element"], "model": "The clean cell has 304 atoms and an area of 107 Å², with sides of 10.6 and 10.7 Å. It repeats the electrode and the oxide with no vacuum, so it's a shorted capacitor with two interfaces, whose outer planes of metal are 21.9 Å apart. The electrode is 5 atomic planes of rock-salt TiN(001). It's strained by +2.5% and −3.0% in the plane, to fit the oxide, which has r²SCAN's lattice. The oxide has 8 O atoms beyond its formula for each interface. From interface 1 to 2, its planes of 8 cations have 16, 16, 16, 16, 16, 16, 16 and 16 O atoms before, between and after them. The learned potential PET-MAD annealed its faces from 2200 K, with springs that kept the electrode whole and the layers from mixing. r²SCAN took the lowest of 3 such stacks, tried 14 local disturbances on it (none of the last round lowered it by over 0.06 eV), and relaxed its atoms and period. It is one model, and a real interface has many structures.", "method": "Plane-wave PAW DFT, with waves that fade out about a cutoff of 510 eV and end at 561, a shifted 2×2×1 k-mesh and 0.2 eV of Gaussian smearing, extrapolated to none. The meta-GGA r²SCAN relaxed all the atoms. The screened hybrid HSE06, the meta-GGA LAK and the GGA PBEsol are single points on its structures. Each functional's last run had a search for lower electronic states, and a free spin unless a note says otherwise. A hybrid gives the oxide the widest gap of these, and is the least suited to the metal. The learned potential PET-MAD tried it in 14 voids of this region, and relaxed 29 more starts around the best. r²SCAN relaxed 5 of the resulting forms. Before r²SCAN's lowest form was chosen, another learned potential relaxed 64 distortions of the best so far, and r²SCAN relaxed 1 of the new forms that it gave. The lattice is the clean stack's. Every formation energy includes r²SCAN's step to a 4×4×1 mesh, which is +0.04 eV. The oxide's band edges are its bulk's in the same functional, lined up by the potential at its inner atoms. The cell is neutral, so any charge on the defect comes from the electrodes, whose Fermi level sets it. Every value is for this cell's 9.4 × 10¹³ defects per cm², with no correction to a lone defect. Inside the oxide that density favours smaller charges, lowers a positive defect's levels and raises a negative one's. No value has vibrations or temperature.", "known_errors": "Against 10 measured barriers for electrons, in stacks with stoichiometric interfaces, HSE06 was 1.34 eV off on average (42% of their size), mostly too low. That failed our check, as it did no better between like cases than predicting no change. Against 8 measured barriers for electrons, in stacks with oxidised interfaces, HSE06 was 0.80 eV off on average (25% of their size), mostly too low. That failed our check, as it did no better between like cases than predicting no change. A defect's shift of the barrier had the measured sign in 9 of 9 cases in HSE06, as a median over sites, though 7 of those medians were under 0.1 eV. No formation energy or size of a shift was checked. Where this model's barriers differ from a real gate's, a defect inside the oxide can take another charge there, and its energy differs by about its charge times that. In r²SCAN, doubling the cell's area (at one k-point) lowered the formation energies of charged defects inside the oxide by 0.07 to 0.21 eV in HfO₂ (four cases, averaging 3.5% of their mean size) and by 0.4 to 0.5 eV in SiO₂ (three, 23%). It moved two in amorphous Al₂O₃ by −0.1 and +0.7 eV, the second of which had rebuilt the small cell's glass, and two at an interface by up to 0.06 eV. A harder search, from other random starts, agreed within 0.02 eV in 22 of 23 sampled cases, and lowered one O vacancy in a glass by 1.4 eV (23%). Both used only PET-MAD. Further starts from another learned potential lowered 5 of 50 cases by over 0.1 eV, by a median of 0.4 eV (19%) and up to 4.8, and the method says whether this case had those. No search annealed, so a lower form can still be missed, above all in a glass.", "notes": ["In r²SCAN the bonding also changed over 5 Å from the defect (Ti119–O289 and Ti118–O293), which is particular to this model, and the bands' shifts include that dipole."], "conventions": "A formation energy exchanges atoms with O₂ molecules. Edges and peaks count from the Fermi level, and the near atoms' places from the defect, with z rising through the oxide from interface 1 to 2. The barrier runs from the Fermi level to the oxide's conduction edge. The bands' shift fades towards a far electrode because the two are shorted. The barrier's shift follows that of the bands back to the nearer interface, and a positive one raises the electrode's effective work function.", "formation_energy_eV": {"HSE06": -2.27, "LAK": -2.25, "r²SCAN": -2.31, "PBEsol": -2.36}, "electron_barrier_of_the_clean_interface_eV": {"HSE06": 2.23, "LAK": 2.04, "r²SCAN": 1.93, "PBEsol": 1.67}, "shift_of_that_barrier_eV": {"HSE06": -0.01, "LAK": -0.01, "r²SCAN": -0.01, "PBEsol": -0.01}, "agreement_of_the_functionals": {"formation_energy": "the same sign in all, with a spread of 0.11 eV, or 5% of its mean size", "shift_of_the_barrier": "within 0.02 eV of zero in all, with a spread of 0.00 eV"}, "relaxed_structure": {"r²SCAN": {"bonds_angstrom": {"O305": {"Ti111": 1.98, "Ti104": 2.06, "Ti85": 2.1, "Ti103": 2.27}}, "new_bonds_between_host_atoms_angstrom": {"Ti92–N100": 2.02, "N99–Ti103": 2.43, "N100–N107": 1.4, "Ti111–O121": 2.13, "Ti119–O289": 2.38}, "broken_bonds_angstrom": {"N79–Ti111": 3.13, "Ti85–N100": 3.21, "N100–Ti104": 4.13, "N106–Ti111": 2.86, "N107–Ti111": 3.12, "N108–Ti119": 2.83, "Ti118–O293": 2.75}, "largest_move_of_a_host_atom_angstrom": {"within 5 Å": 2.15, "beyond": 0.63}, "near_atoms_angstrom": {"O305": [0.0, 0.0, 0.0], "Ti111": [1.68, -0.4, 0.97], "Ti104": [-2.03, 0.15, 0.26], "Ti85": [0.1, -0.35, -2.07], "Ti103": [0.23, 2.12, 0.77], "O121": [0.51, 0.84, 2.25], "N100": [1.3, -2.29, 0.19], "N99": [2.39, 1.34, -0.01], "N97": [-1.7, 2.17, -0.05], "N73": [0.38, 1.74, -2.13], "N74": [-1.97, 0.05, -2.03], "N101": [-2.28, -2.03, -0.02], "O290": [-2.13, 0.37, 2.15], "N79": [2.11, -0.79, -2.1], "O292": [1.15, -1.41, 2.53], "Ti112": [-0.36, -2.98, 1.09], "N80": [-0.24, -2.46, -2.15]}}}, "other_minima_without_the_electronic_search": {"r²SCAN": [{"eV_higher": 0.38, "bonded_to": "four Ti"}, {"eV_higher": 0.59, "bonded_to": "three Ti"}, {"eV_higher": 1.27, "bonded_to": "three Ti and one N"}, {"eV_higher": 1.5, "bonded_to": "two Ti and one N"}]}, "electrons": {"HSE06": {"oxide_edges_nearest_the_defect_in_the_clean_stack_eV": {"valence": -3.45, "conduction": 2.23}, "bader_charges": {"O305": -1.32, "Ti111": 2.3, "Ti104": 2.14, "Ti85": 2.01, "Ti103": 2.21}, "their_changes_from_the_clean_stack": {"Ti111": 0.07, "Ti104": 0.01, "Ti85": -0.02, "Ti103": -0.05}, "spin_on_the_near_atoms_muB": 0.01, "shift_of_the_oxide's_bands_eV_by_distance_from_that_interface": {"4 Å": -0.03, "8 Å": 0.0, "11 Å": -0.01, "14 Å": 0.0, "17 Å": 0.0}}, "LAK": {"oxide_edges_nearest_the_defect_in_the_clean_stack_eV": {"valence": -2.76, "conduction": 2.04}, "bader_charges": {"O305": -1.31, "Ti111": 2.27, "Ti104": 2.14, "Ti85": 2.02, "Ti103": 2.2}, "their_changes_from_the_clean_stack": {"Ti111": 0.06, "Ti104": 0.01, "Ti85": -0.02, "Ti103": -0.05}, "spin_on_the_near_atoms_muB": 0.0, "shift_of_the_oxide's_bands_eV_by_distance_from_that_interface": {"4 Å": -0.03, "8 Å": 0.0, "11 Å": -0.01, "14 Å": 0.0, "17 Å": 0.0}}, "r²SCAN": {"oxide_edges_nearest_the_defect_in_the_clean_stack_eV": {"valence": -2.65, "conduction": 1.93}, "bader_charges": {"O305": -1.29, "Ti111": 2.21, "Ti104": 2.08, "Ti85": 1.96, "Ti103": 2.15}, "their_changes_from_the_clean_stack": {"Ti111": 0.06, "Ti104": 0.01, "Ti85": -0.01, "Ti103": -0.05}, "spin_on_the_near_atoms_muB": 0.0, "shift_of_the_oxide's_bands_eV_by_distance_from_that_interface": {"4 Å": -0.03, "8 Å": 0.0, "11 Å": -0.01, "14 Å": 0.0, "17 Å": 0.0}}, "PBEsol": {"oxide_edges_nearest_the_defect_in_the_clean_stack_eV": {"valence": -2.3, "conduction": 1.67}, "bader_charges": {"O305": -1.23, "Ti111": 2.11, "Ti104": 1.98, "Ti85": 1.85, "Ti103": 2.04}, "their_changes_from_the_clean_stack": {"Ti111": 0.07, "Ti104": 0.02, "Ti85": -0.01, "Ti103": -0.04}, "spin_on_the_near_atoms_muB": 0.0, "shift_of_the_oxide's_bands_eV_by_distance_from_that_interface": {"4 Å": -0.03, "8 Å": 0.0, "11 Å": -0.01, "14 Å": 0.0, "17 Å": 0.0}}}, "run_times": ["survey of an interstitial's places with the learned potential PET-MAD (305 atoms): 226 s on 16 vCPUs (Intel Xeon).", "search of the defect's forms with the learned potential PET-MAD (305 atoms): 719 s on 16 vCPUs (AMD EPYC).", "relaxation with r²SCAN, 8 runs (304 to 305 atoms): 142 to 774 s each on 16 vCPUs (AMD EPYC).", "single point with r²SCAN, 4 runs (304 to 305 atoms): 328 to 1,251 s each on 32 vCPUs (AMD EPYC).", "relaxations with a learned potential, and not DFT (305 atoms): 15 s on one shared H100.", "single point with HSE06, 2 runs (304 to 305 atoms): 545 to 837 s each on one H200.", "single point with LAK, 2 runs (304 to 305 atoms): 719 to 1,111 s each on 32 vCPUs (AMD EPYC).", "single point with PBEsol, 2 runs (304 to 305 atoms): 434 to 1,113 s each on 32 vCPUs (AMD EPYC)."]}